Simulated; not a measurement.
{"formula": "RbCuMnTe2", "space_group": "I-4m2", "property": "magnetic ground state among collinear orders", "method": {"name": "r²SCAN+rVV10", "program": "dft", "known_error": "On insulators without a U in our tests, it told rightly whether a magnet has a net moment or is an antiferromagnet in 124 of 135, missed measured ordered moments by 0.4 μB on average, and gave an order to 9 of 22 that really have none. Its competing phases and elements may have used any of our builds. Put on one zero, their energies agreed within 0.13 meV per atom in nine of ten, but about one magnetic run in fifty ended in another state."}, "notes": ["The moments are spins alone, and a site's is that within a sphere whose radius is about 0.4 of its atom's shortest bond.", "The values with spin–orbit coupling rest on a further run, with no atom moved and the spins started along c. All the others leave it out.", "Without a U, the gap in r²SCAN+rVV10 of a compound with moments on an open d shell can be several times too narrow."], "caution": "Some of these results are doubtful; see the notes after them.", "structure": {"cell": {"a": 4.301, "c": 15.149}, "sites": [["Rb", "2a", 0, 0, 0], ["Cu", "2c", 0, 0.5, 0.25], ["Mn", "2d", 0, 0.5, 0.75], ["Te", "4e", 0, 0, 0.3567]], "relaxed_in": "r²SCAN+rVV10", "starting_structure": "a calculated one, made by putting other elements into a structure from the Materials Project or the Crystallography Open Database and relaxing it with the learned potential PET-OMat"}, "values": {"magnetic_order": "antiferromagnetic", "kind_of_order_is_decided_in_this_method": true, "net_moment_μB_per_formula_unit": 0.0, "site_moments_μB": {"Mn": [4.16, -4.16]}, "with_spin_orbit": {"sizes_of_spin_moments_μB": {"Mn": 4.16}}, "without_it_on_the_same_k_points": {"sizes_of_spin_moments_μB": {"Mn": 4.16}}, "list_of_orders": [{"order": "the ground state's order (spins opposed in all of the Mn–Mn pairs at 4.33 Å and half at 8.18 Å)", "energy_meV_per_magnetic_atom": -119}, {"order": "spins opposed in half of the Mn–Mn pairs at 4.33 Å and half at 8.18 Å", "energy_meV_per_magnetic_atom": -60}, {"order": "spins opposed in none of the Mn–Mn pairs at 4.33 Å and all at 8.18 Å", "energy_meV_per_magnetic_atom": -5.1}, {"order": "parallel spins", "energy_meV_per_magnetic_atom": 0}]}, "ground_state": {"method": "r²SCAN+rVV10", "program": "dft", "energy_above_hull_meV_per_atom": 0}, "notes_on_the_results": {"notes": ["By their coarse meshes of k-points, the list's energies can be several meV off.", "Spins are opposed in all of the Mn–Mn pairs at 4.30 Å and in none at 6.08 Å. The spins form alternating (110) layers, 3.0 Å apart.", "This is the lowest state found from four collinear starts. The list's distances and energies, per Mn, are from rougher runs with fewer k-points, on the structure relaxed from parallel spins. With the two compared states relaxed and with the full k-points, this state lies 125 meV per Mn below parallel spins."]}}